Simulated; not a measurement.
{"formula": "RbCaAlS3", "space_group": "Cmcm", "property": "relaxed structure and formation energy", "method": {"name": "r²SCAN+rVV10", "program": "dft"}, "notes": ["A learned potential took the relaxation's first steps, and DFT finished it. No distortion of lower symmetry was looked for, except any that an order of spins or orbitals brings, so the crystal may be unstable against one.", "The hull is built from a list of measured and predicted phases of these elements, in the same method. Most of those were relaxed by a learned potential and then loosely by DFT, which in a few left the potential's cell as it was.", "A label such as S1 counts that element's sites, in the structure's order.", "The formation energy is relative to bcc Rb, fcc Ca, fcc Al and orthorhombic S₈.", "Our list of phases has no other structure of this formula, so none was compared.", "The gap in r²SCAN+rVV10 is typically 20 to 30% too narrow, by our tests."], "values": {"formation_energy_eV_per_atom": -1.78, "energy_above_hull_meV_per_atom": 75, "cohesive_energy_eV_per_atom": 4.45, "band_gap_eV": 3.05, "gap_is_direct": true, "least_direct_gap_eV": 3.05, "density_g_per_cm3": 2.61, "volume_Å3_per_atom": 26.38, "magnetic_order": "none", "dimensions_of_bonding": 3, "is_polar": false, "nearest_neighbours_Å": {"Al–S": 2.2, "Ca–S": 2.79, "Rb–S": 3.39}, "neighbours": {"Rb": "8 S (2 at 3.39, 4 at 3.42 and 2 at 3.99 Å), 2 Al at 3.76 Å and 2 Rb at 3.93 Å [1 more S at 4.58 Å]", "Ca": "6 S (4 at 2.79 and 2 at 2.84 Å) [CaS₆ octahedron, angles 82 to 98°]", "Al": "4 S (2 at 2.20 and 2 at 2.40 Å) [AlS₄ tetrahedron, angles 107 to 118°]", "S1": "2 Al at 2.40 Å (110° apart), 2 Ca at 2.84 Å and 2 Rb at 3.39 Å", "S2": "1 Al at 2.20 Å, 2 Ca at 2.79 Å and 3 Rb (2 at 3.42 and 1 at 3.99 Å)"}, "shortest_distances_of_other_pairs_Å": {"Ca–Al": 3.44, "Ca–Ca": 3.93, "Al–Al": 3.93}, "lowest_mixture_of_other_formulas": [{"formula": "RbAlS2", "space_group": "C2/c", "share_of_atoms": 0.667, "formation_energy_eV_per_atom": -1.541, "structure_is_from": "Alexandria"}, {"formula": "CaS", "space_group": "Fm-3m", "share_of_atoms": 0.333, "formation_energy_eV_per_atom": -2.485, "structure_is_from": "the Materials Project"}], "energy_above_that_mixture_meV_per_atom": 75}, "structure": {"cell": {"a": 3.926, "b": 14.694, "c": 10.975}, "sites": [["Rb", "4c", 0, 0.2626, 0.25], ["Ca", "4a", 0, 0, 0], ["Al", "4c", 0, 0.5444, 0.25], ["S", "4c", 0, 0.9506, 0.25], ["S", "8f", 0, 0.3781, 0.5786]], "relaxed_in": "r²SCAN+rVV10", "before_relaxation": {"source": "a calculated one from the Open Quantum Materials Database", "space_group": "Cmcm", "cell": {"a": 3.953, "b": 15.087, "c": 11.174}, "sites": [["Rb", "4c", 0, 0.2554, 0.25], ["Ca", "4a", 0, 0, 0], ["Al", "4c", 0, 0.5385, 0.25], ["S", "4c", 0, 0.9471, 0.25], ["S", "8f", 0, 0.3838, 0.5822]]}}, "notes_on_the_results": {"notes": ["Through its 6 S, Ca shares edges with 2 Ca and 4 Al, and corners with 2 Ca (Ca–S–Ca 150°). Through its 4 S, Al shares edges with 4 Ca, and corners with 2 Al (Al–S–Al 110°). That count leaves out Rb.", "No moments survive from a start with parallel spins.", "The band gap is direct, at Γ."], "on_the_method": {"known_error": "On compounds with a large volume per atom in our tests, it missed measured formation enthalpies by 0.06 eV per atom and volumes by 1.7% on average. Its competing phases and elements may have used any of our builds. Put on one zero, their energies agreed within 0.13 meV per atom in nine of ten, but about one magnetic run in fifty ended in another state."}}, "run_times": {"relaxation_and_ground_state": ["The learned potential PET-MAD, first guess at the structure, which DFT may not use (12 atoms): 12 s on 4 vCPUs (Intel Xeon).", "r²SCAN+rVV10 single point, 2 runs (12 atoms): 16 s (24 k-points, spin-polarised) and 21 s (144 k-points) on 4 vCPUs (Intel Xeon).", "r²SCAN+rVV10 relaxation (12 atoms, 24 k-points, 6 steps): 11 s on 4 vCPUs (Intel Xeon).", "r²SCAN+rVV10 single point with band energies (12 atoms, 48 k-points, bands at 66 k-points): 7 s on 16 vCPUs (Intel Xeon).", "r²SCAN+rVV10 single point with band energies (12 atoms, 48 k-points, bands at 11 k-points): 10 s on 4 vCPUs (Intel Xeon).", "Together these used 6.5 vCPU-minutes."]}}